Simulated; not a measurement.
{"formula": "KCoO2", "space_group": "I-42d", "property": "electronic permittivity and Born charges", "method": {"name": "HSE06 perturbation theory, with the ions held, on the structure from r²SCAN+U (U = 2.3 eV on Co), in its magnetic order", "program": "dft", "known_error": "In our tests of HSE06 on 15 magnetic insulators, beside four in which it gave no value or didn't finish, the electronic permittivity was typically 6% from the measured one, and no crystal's mean error was much over 10%, except in two compounds of Eu, whose values were 20 and 51% too high."}, "notes": ["The indices and the reflectance, at normal incidence, hold well below the gap and above the vibrations, and the polarisability is by Clausius and Mossotti's relation. A single permittivity is a mean over directions, and the single index and the reflectance follow from the mean electronic permittivity. The principal indices are listed lowest first, and the birefringence is their spread.", "Tensors have x along a and y in the plane of a and b, and a Born tensor is that of the atom at its site's listed position, with a row for each direction of the field.", "The structure's stability wasn't tested in HSE06.", "The remaining notes are on the crystal's structure and ground state.", "In our tests on oxides, the gap in r²SCAN with a U missed measured ones by 0.5 eV on average, and was about as often too wide as too narrow.", "r²SCAN+U can choose the wrong magnetic order, or give one to a crystal that really has none."], "caution": "Some of these results are doubtful; see the notes after them.", "values": {"electronic_permittivity": 4.41, "refractive_index": 2.1, "principal_refractive_indices": [2.054, 2.124, 2.124], "birefringence": 0.07, "reflectance_below_the_gap": 0.126, "electronic_polarisability_Å3_per_formula_unit": 7.51, "electronic_permittivity_tensor": [[4.51, 0, 0], [0, 4.51, 0], [0, 0, 4.22]], "born_charges_e": [{"site": "K", "mean": 1.19, "tensor": [[1.19, 0.02, 0], [-0.02, 1.19, 0], [0, 0, 1.19]]}, {"site": "Co", "mean": 3.72, "tensor": [[3.77, -0.88, 0], [0.88, 3.77, 0], [0, 0, 3.62]]}, {"site": "O", "mean": -2.45, "tensor": [[-1.62, 0, 0], [0, -3.34, 1.19], [0, 1.7, -2.41]]}]}, "structure": {"cell": {"a": 5.784, "c": 7.062}, "sites": [["K", "4a", 0, 0, 0], ["Co", "4b", 0, 0, 0.5], ["O", "8d", 0.3716, 0.25, 0.125]], "relaxed_in": "r²SCAN+U (U = 2.3 eV on Co)", "starting_structure": "a calculated one from the Open Quantum Materials Database"}, "ground_state": {"method": "r²SCAN+U", "program": "dft", "energy_above_hull_meV_per_atom": 18, "magnetic_order": "antiferromagnetic"}, "notes_on_the_results": {"notes": ["Where the gap without exact exchange is narrow or closed, as it is here, HSE06's electronic permittivity can be far off.", "The remaining notes are on the crystal's structure and ground state.", "The crystal lies 18 meV per atom above another structure of this formula, a measured one (COD 1527585) in space group P4/nmm."]}, "run_times": {"this_property": ["HSE06 single point (8 atoms, 75 k-points, spin-polarised): 68 s on 16 vCPUs (Intel Xeon).", "HSE06 DFPT permittivity and Born charges with their ground state (8 atoms, 75 k-points, further k-points of its own for the field's response, spin-polarised): 2.0 min on 32 vCPUs (Intel Xeon).", "Together these used 83 vCPU-minutes."]}}